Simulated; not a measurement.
{"formula": "Ba2Rh2Cu", "space_group": "Immm", "property": "relaxed structure and formation energy", "method": {"name": "r²SCAN", "program": "dft", "known_error": "On alloys and other crystals with few anions or none in our tests, it missed measured formation enthalpies by 0.05 eV per atom and volumes by 1.5% on average. Its competing phases and elements may have used any of our builds. Put on one zero, their energies agreed within 0.13 meV per atom in nine of ten, but about one magnetic run in fifty ended in another state."}, "notes": ["A learned potential took the relaxation's first steps, and DFT finished it. No distortion of lower symmetry was looked for, except any that an order of spins or orbitals brings, so the crystal may be unstable against one.", "The hull is built from a list of measured and predicted phases of these elements, in the same method. Most of those were relaxed by a learned potential and then loosely by DFT, which in a few left the potential's cell as it was.", "In our tests the cohesive energies of 22 transition metals missed by 0.4 eV per atom on average, and a compound carries its elements' errors in proportion.", "The states at the Fermi level are averaged over about 0.1 eV.", "The formation energy is relative to bcc Ba, fcc Rh and fcc Cu.", "Our list of phases has no other structure of this formula, so none was compared."], "structure": {"cell": {"a": 4.267, "b": 5.859, "c": 9.534}, "sites": [["Ba", "4i", 0, 0, 0.308], ["Rh", "4g", 0, 0.2345, 0], ["Cu", "2b", 0, 0.5, 0.5]], "relaxed_in": "r²SCAN", "before_relaxation": {"source": "a calculated one from the Alexandria database", "space_group": "Immm", "cell": {"a": 4.515, "b": 5.553, "c": 9.94}, "sites": [["Ba", "4i", 0, 0, 0.3078], ["Rh", "4g", 0, 0.2479, 0], ["Cu", "2b", 0, 0.5, 0.5]]}}, "values": {"formation_energy_eV_per_atom": -0.145, "energy_above_hull_meV_per_atom": 41, "cohesive_energy_eV_per_atom": 3.92, "band_gap_eV": 0.0, "states_at_fermi_level_per_eV_per_atom": 0.7, "unenhanced_sommerfeld_coefficient_mJ_per_K2_per_mol_of_atoms": 1.66, "density_g_per_cm3": 7.58, "volume_Å3_per_atom": 23.83, "magnetic_order": "none", "dimensions_of_bonding": 3, "is_polar": false, "nearest_neighbours_Å": {"Rh–Cu": 2.54, "Ba–Rh": 3.21}, "neighbours": {"Ba": "6 Rh (4 at 3.21 and 2 at 3.24 Å), 4 Cu (2 at 3.45 and 2 at 3.63 Å) and 5 Ba (1 at 3.66 and 4 at 3.79 Å)", "Rh": "2 Cu at 2.54 Å, 2 Rh at 2.75 and 3.11 Å and 6 Ba (4 at 3.21 and 2 at 3.24 Å)", "Cu": "4 Rh at 2.54 Å and 8 Ba (4 at 3.45 and 4 at 3.63 Å) [icosahedron]"}, "lowest_mixture_of_other_formulas": [{"formula": "Ba2RhCu", "space_group": "P6_3/mmc", "share_of_atoms": 0.48, "formation_energy_eV_per_atom": -0.206, "structure_is_from": "OQMD"}, {"formula": "BaRh2Cu", "space_group": "R3m", "share_of_atoms": 0.32, "formation_energy_eV_per_atom": -0.147, "structure_is_from": "Alexandria"}, {"formula": "Ba2Rh3", "space_group": "Cmce", "share_of_atoms": 0.2, "formation_energy_eV_per_atom": -0.202, "structure_is_from": "OQMD"}], "energy_above_that_mixture_meV_per_atom": 41}, "notes_on_the_results": {"notes": ["No lower state came from starting with parallel or opposed spins. The first, coarse run had moments, which died in the relaxation."]}, "run_times": {"relaxation_and_ground_state": ["The learned potential PET-MAD, first guess at the structure, which DFT may not use (5 atoms): 16 s on 4 vCPUs (AMD EPYC).", "r²SCAN single point, 7 runs (5 atoms): from 7 s (432 k-points, light settings) to 25 s (432 k-points, spin-polarised, light settings) on 4 vCPUs (AMD EPYC), summing to 1.7 min.", "r²SCAN single point, 4 runs (10 atoms, 216 k-points, spin-polarised, light settings): 9 to 23 s each on 16 vCPUs (AMD EPYC), summing to 54 s.", "r²SCAN relaxation, 2 runs (5 atoms, 320 k-points, spin-polarised, 8 steps): 14 to 21 s each on 16 vCPUs (AMD EPYC).", "r²SCAN single point with band energies (5 atoms, 432 k-points, bands at 323 k-points): 12 s on 16 vCPUs (AMD EPYC).", "Together these used 35 vCPU-minutes."]}}